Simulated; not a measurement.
{"formula": "CsMoF6", "space_group": "Immm", "property": "effective masses", "method": {"name": "r²SCAN+U without spin–orbit coupling or phonons, as the bare bands' conductivity masses, averaged over each edge's carriers at 300 K", "program": "The DFT code and BoltzTraP2 26.3.1"}, "notes": ["A carrier's mass is the harmonic mean over directions.", "The distance to the next band is the least at one k-point, among the states within 0.1 eV of the edge.", "A density-of-states mass is that of one band with both spins which would hold as many carriers.", "The moments are held in their order, which a real crystal may have lost at 300 K. Another order, even of nearly the same energy, can halve or double a heavy mass.", "Values are capped at 50 mₑ. A heavier mass is only rough, and the interpolation's noise can make it far too light.", "These masses can depend strongly on the U, and with the same U two codes differed by a quarter in one of our tests. Real carriers in such a crystal may hop as small polarons, which are left out.", "Coordinates of k are in the reciprocal axes of the conventional cell.", "The remaining notes are on the crystal's structure and ground state.", "The gap in r²SCAN+U may be too narrow, but a U on Mo or W can also open a gap in a crystal that is really a metal.", "r²SCAN+U can choose the wrong magnetic order, or give one to a crystal that really has none.", "A U can give moments to a compound with one d electron that really has none, as it does the metal SrVO₃, and VO₂, whose ions really pair.", "With a U, an order of the d orbitals can distort a crystal far more than it really does."], "caution": "Some of these results are doubtful; see the notes after them.", "structure": {"cell": {"a": 6.839, "b": 7.059, "c": 9.77}, "sites": [["Cs", "2a", 0, 0, 0], ["Mo", "2c", 0.5, 0.5, 0], ["F", "4i", 0, 0, 0.3046], ["F", "8n", 0.3103, 0.307, 0]], "relaxed_in": "r²SCAN+U (U = 2.7 eV on Mo)", "starting_structure": "a guess, made by putting other elements into another crystal's structure, and relaxing or resizing it with learned potentials"}, "values": {"electron_mass_mₑ": 42, "electron_masses_by_direction_mₑ": {"along b": 34, "along a": 35, "along c": "over 50"}, "electron_density_of_states_mass_mₑ": 17, "effective_density_of_conduction_states_at_300_K_per_cm3": 1.8e+21, "conduction_bottom_at": "zone-boundary point k = (0, 0, 1)", "distance_to_the_next_conduction_band_of_its_spin_eV": 0.0, "distance_to_the_conduction_bottom_of_the_other_spin_eV": 0.53, "hole_mass_mₑ": "over 50", "hole_masses_by_direction_mₑ": {"along c": "over 50", "along a": "over 50", "along b": "over 50"}, "hole_density_of_states_mass_mₑ": 21, "effective_density_of_valence_states_at_300_K_per_cm3": 2.5e+21, "valence_top_at": "zone-boundary point k = (0, 0, 1)", "distance_to_the_next_valence_band_of_its_spin_eV": "over 3", "distance_to_the_valence_top_of_the_other_spin_eV": 2.99}, "ground_state": {"method": "r²SCAN+U", "program": "dft", "energy_above_hull_meV_per_atom": 39, "magnetic_order": "ferromagnetic", "kind_of_order_is_decided_in_this_method": false}, "notes_on_the_results": {"notes": ["Electrons, whose edge lies at the zone-boundary point k = (0, 0, 1): 33.8 mₑ along b, 34.8 along a and 81 along c, with a harmonic mean of 42.4. Their density-of-states mass, that of one band with both spins which would hold as many carriers as all their valleys do, is 17.1 mₑ. At the edge's own wavevector, the next band of its spin lies 0.08 eV higher. Among the states within 0.1 eV of the edge, that vertical distance falls to zero. The other spin's edge lies about 0.53 eV higher.", "Holes, whose edge lies at the zone-boundary point k = (0, 0, 1): 140 mₑ along c, 280 along a and 300 along b, with a harmonic mean of 220. Their density-of-states mass, that of one band with both spins which would hold as many carriers as all their valleys do, is 21.4 mₑ. At the edge's own wavevector, the next band of its spin lies 3.18 eV lower. Among the states within 0.1 eV of the edge, that vertical distance falls to about 3.09 eV. The other spin's edge lies about 2.99 eV lower.", "The remaining notes are on the crystal's structure and ground state.", "The crystal's relaxation began in space group Fm-3m with 8 atoms in the primitive cell, and didn't keep that symmetry.", "The crystal lies 39 meV per atom above another structure of this formula, one from OQMD in space group R-3.", "The magnetic order is undecided, since the lowest states are too close to rank with confidence."], "on_the_method": {"known_error": "We have no test on magnets or on bands as narrow as its electrons' and holes', whose masses depend strongly on the functional and the U, and whose real carriers often hop as small polarons."}}, "run_times": {"this_property": ["r²SCAN+U single point with band energies, 4 runs (8 atoms, 192 k-points, spin-polarised): from 8 s (bands at 46 k-points) to 22 s (bands at 320 k-points) on 16 vCPUs, summing to 61 s.", "BoltzTraP2, band interpolation and Boltzmann transport (8 atoms, 3 bands, 56 irreducible k-points): 4 s on 4 vCPUs (Intel Xeon).", "Together these used 17 vCPU-minutes."]}}